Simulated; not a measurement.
{"formula": "Cs4PbBr6", "space_group": "R-3c", "property": "relaxed structure and ground state", "method": {"name": "AM05", "program": "VASP 6.6.1", "in_general": "The crystal is relaxed with density functional theory in VASP, a plane-wave PAW code, using AM05, a GGA functional, with spin. DFT starts from a learned potential's guess (PET-MAD or PET-OMat) where that lies near the starting structure, and from the starting structure too where the guess goes far. A few collinear magnetic orders are tried wherever a moment survives, and the relaxation keeps the starting symmetry unless such an order lowers it. All this is at 0 K, for perfectly ordered crystals, without zero-point energy, spin–orbit coupling, a Hubbard U or long-range dispersion forces. VASP gives the energies, forces and stresses, and our own optimiser moves the atoms and the cell, with the stress corrected for the finite cutoff.", "caveats": ["Spin–orbit coupling, which is left out, may narrow this gap. In our tests on 186 insulators with lead, pooled over methods from PBE and r²SCAN to hybrids and G₀W₀, it took 0.3 eV off the gap in the median, and up to 1.4."]}, "values": {"volume_Å3_per_atom": 44.41, "density_g_per_cm3": 4.14, "formation_energy_eV_per_atom": -1.565, "band_gap_eV": 3.91, "least_direct_gap_eV": 3.91, "magnetic_order": "none"}, "structure": {"cell": {"a": 13.945, "c": 17.405}, "sites": [["Cs", "6a", 0, 0, 0.25], ["Cs", "18e", 0.3767, 0, 0.25], ["Pb", "6b", 0, 0, 0], ["Br", "36f", 0.029, 0.19, 0.3991]], "relaxed_in": "AM05", "starting_structure": "a measured one from the Crystallography Open Database", "before_relaxation": {"space_group": "R-3c", "cell": {"a": 13.722, "c": 17.299}, "sites": [["Cs", "6a", 0, 0, 0.25], ["Cs", "18e", 0.3751, 0, 0.25], ["Pb", "6b", 0, 0, 0], ["Br", "36f", 0.029, 0.1926, 0.3985]]}}, "measured": ["Measured at an unlisted temperature: a = 13.722 Å and c = 17.299 Å (Chemistry of Materials, 2017; COD 4002857). The relaxed volume is 3.9% larger. In the measured cell, the relaxed fractional coordinates put every atom within 0.04 Å of its measured place."], "notes_on_the_results": {"notes": ["Relaxed Cs₄PbBr₆: space group R-3c, 22 atoms in the primitive cell, 44.41 Å³ per atom, 4.14 g/cm³", "Neighbours: Cs1 has 6 Br at 3.58 Å [distorted CsBr₆ trigonal prism]. Cs2 has 8 Br at 3.73 to 3.87 Å. Pb has 6 Br at 3.03 Å [PbBr₆ octahedron]. Br has 1 Pb at 3.03 Å and 5 Cs at 3.58 to 3.87 Å.", "Formation energy: −1.565 eV per atom, from bcc Cs (space group Im-3m), fcc Pb (space group Fm-3m) and solid Br₂ (space group Cmce).", "Magnetism: no moments survive from a start with parallel spins.", "Band gap (AM05): 3.91 eV, direct, at Γ. The valence bands are as high at the zone-boundary point k = (0, 0, 1.5), to within 0.01 eV. Spin–orbit coupling, which is left out, may narrow this gap. In our tests on 186 insulators with lead, pooled over methods from PBE and r²SCAN to hybrids and G₀W₀, it took 0.3 eV off the gap in the median, and up to 1.4. Here k is in the reciprocal axes of the conventional cell."]}, "run_times": {"this_calculation": ["The learned potential PET-MAD, first guess at the structure, which DFT may not use (22 atoms): 13 s on 4 vCPUs (AMD EPYC).", "VASP, AM05 single point (22 atoms, 2×2×2 k-mesh, spin-polarised, light settings): 1.9 min on 32 vCPUs (AMD EPYC).", "The learned potential PET-OMat, finite-difference Hessian to precondition DFT's relaxation, 2 runs (22 atoms): 12 s each on 4 vCPUs (AMD EPYC).", "VASP, AM05 relaxation, 2 runs (22 atoms): 2.9 min (2×2×2 k-mesh, 4 steps) and 4.1 min (3×3×3 k-mesh, 3 steps) on 32 vCPUs.", "VASP, AM05 single point with band energies (22 atoms, 3×3×3 k-mesh, bands at 30 k-points): 4.6 min on 32 vCPUs (AMD EPYC).", "Together these used 7.2 vCPU-hours."]}}